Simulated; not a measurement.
{"formula": "Ta3CrB8", "space_group": "P6/mmm", "property": "Bader charges", "method": {"name": "r²SCAN, with Bader's analysis of the density", "program": "our DFT code", "known_error": "In our tests on over 100 crystals, our DFT code's and VASP's mean charges of an element differed by 0.01 e in the median, and by about 0.3 e at most, in perchlorates, where our DFT code's match a calculation with all the electrons."}, "notes": ["Sites are numbered by element in the order of the structure's list, and are given only where an element's atoms differ by 0.05 e or more.", "A Bader charge is not an oxidation state: in a salt it's usually smaller, and in an alloy it also counts how the atoms share the space.", "Our own script averages the atoms' charges, and gives any maximum of the density on a bond between two like atoms of a non-metal or metalloid to those atoms.", "Electrons between the atoms, as in an electride, count as an atom's unless the density has a maximum there.", "The values leave out spin–orbit coupling.", "The remaining notes are on the crystal's structure and ground state.", "r²SCAN puts the magnetic metals Cr, Fe and Co too low in energy beside many of their compounds, so one that has been made can seem unstable, most of all where that element is among its competing phases.", "r²SCAN can give a metal moments that are too large, or that the real one lacks, and can choose the wrong order."], "caution": "The crystal's structure or ground state is in some doubt; see the notes after the results.", "values": {"mean_charges_e": {"Ta": 1.54, "Cr": 1.1, "B": -0.71}, "charges_of_unlike_sites_e": {"B1": -0.77, "B2": -0.66}, "mean_basin_volumes_Å3": {"Ta": 11.3, "Cr": 8.6, "B": 8.0}}, "structure": {"cell": {"a": 3.072, "c": 12.985}, "sites": [["Ta", "1a", 0, 0, 0], ["Ta", "2e", 0, 0, 0.2532], ["Cr", "1b", 0, 0, 0.5], ["B", "4h", "1/3", "2/3", 0.1275], ["B", "4h", "1/3", "2/3", 0.3832]], "relaxed_in": "r²SCAN", "starting_structure": "a calculated one, made by putting other elements into a structure from the Materials Project or the Crystallography Open Database and relaxing it with the learned potential PET-OMat"}, "ground_state": {"method": "r²SCAN", "program": "our DFT code", "energy_above_hull_meV_per_atom": 48, "magnetic_order": "antiferromagnetic", "kind_of_order_is_decided_in_this_method": false}, "notes_on_the_results": {"notes": ["The remaining notes are on the crystal's structure and ground state.", "The magnetic order is undecided, since the lowest states are too close to rank with confidence."]}, "run_times": {"this_property": ["Our DFT code, r²SCAN single point with Bader charges (24 atoms, 512 k-points, spin-polarised): 30 s on 16 vCPUs (AMD EPYC)."]}}